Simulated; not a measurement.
{"formula": "Y2NiZn3", "space_group": "Pmm2", "property": "Bader charges", "method": {"name": "r²SCAN, with Bader's analysis of the density", "program": "our DFT code", "known_error": "In our tests on over 100 crystals, our DFT code's and VASP's mean charges of an element differed by 0.01 e in the median, and by about 0.3 e at most, in perchlorates, where our DFT code's match a calculation with all the electrons."}, "notes": ["Sites are numbered by element in the order of the structure's list, and are given only where an element's atoms differ by 0.05 e or more.", "A Bader charge is not an oxidation state: in a salt it's usually smaller, and in an alloy it also counts how the atoms share the space.", "Our own script averages the atoms' charges, and gives any maximum of the density on a bond between two like atoms of a non-metal or metalloid to those atoms.", "Electrons between the atoms, as in an electride, count as an atom's unless the density has a maximum there."], "values": {"mean_charges_e": {"Y": 1.65, "Ni": -1.08, "Zn": -0.74}, "charges_of_unlike_sites_e": {"Zn1": -0.71, "Zn2": -0.78, "Zn3": -0.75}, "mean_basin_volumes_Å3": {"Y": 16.1, "Ni": 20.3, "Zn": 21.0}}, "structure": {"cell": {"a": 3.601, "b": 4.301, "c": 7.452}, "sites": [["Y", "1a", 0, 0, 0], ["Y", "1b", 0, 0.5, 0.4616], ["Ni", "1c", 0.5, 0, 0.3106], ["Zn", "1c", 0.5, 0, 0.6413], ["Zn", "1d", 0.5, 0.5, 0.1465], ["Zn", "1d", 0.5, 0.5, 0.8094]], "relaxed_in": "r²SCAN", "starting_structure": "a calculated one from the Alexandria database"}, "ground_state": {"method": "r²SCAN", "program": "our DFT code", "energy_above_hull_meV_per_atom": 36, "magnetic_order": "none"}, "run_times": {"this_property": ["Our DFT code, r²SCAN single point with Bader charges (6 atoms, 770 k-points): 41 s on 4 vCPUs (AMD EPYC)."]}}